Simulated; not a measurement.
{"formula": "LiPb2US5", "space_group": "Cmc2_1", "property": "magnetic ordering temperature, exchange couplings and magnons", "method": {"name": "r²SCAN+rVV10 fit to collinear orders' energies, with a classical Monte Carlo", "program": "The DFT code and UppASD 6.0.2", "known_error": "Our tests had too few crystals with such spins to give its error."}, "notes": ["The couplings are from the energies of collinear orders, with the relaxed crystal held. 10 runs were made, in cells of up to 36 atoms. The k-meshes have 24 to 81 points.", "The Curie–Weiss temperature is much rougher than an ordering temperature, and can have the wrong sign where couplings compete.", "With the same couplings, quantum spins S would have mean-field and Curie–Weiss temperatures (S + 1)/S times as large as these classical ones.", "The remaining notes are on the crystal's structure and ground state.", "A partly filled 5f shell has several states in r²SCAN, and a calculation can end in one that is up to 0.1 eV per atom above the lowest, with another gap and another ranking of the magnetic orders.", "The ground state's moments on uranium are the spins alone, without the orbital moments that spin–orbit coupling brings. The real moments on uranium, and their order, may be quite different, or they may vanish.", "r²SCAN puts the filled 5f levels of uranium too high and the empty ones too low, so the real gap may be much wider than r²SCAN's.", "With spin–orbit coupling a gap in r²SCAN+rVV10 is usually too narrow, so it needn't be nearer the real one than the gap without.", "r²SCAN+rVV10 can choose the wrong magnetic order, or give one to a crystal that really has none."], "caution": "Some of these results are doubtful; see the notes after them.", "structure": {"cell": {"a": 4.018, "b": 17.059, "c": 12.641}, "sites": [["Li", "4a", 0, 0.0581, 0], ["Pb", "4a", 0, 0.3911, 0.157], ["Pb", "4a", 0, 0.4099, 0.7962], ["U", "4a", 0, 0.2835, 0.4283], ["S", "4a", 0, 0.0026, 0.1715], ["S", "4a", 0, 0.1323, 0.4537], ["S", "4a", 0, 0.2005, 0.06], ["S", "4a", 0, 0.2317, 0.7912], ["S", "4a", 0, 0.4317, 0.3938]], "relaxed_in": "r²SCAN+rVV10", "starting_structure": "a calculated one from the Alexandria database"}, "values": {"neel_temperature_K": null}, "ground_state": {"method": "r²SCAN+rVV10", "program": "dft", "energy_above_hull_meV_per_atom": 32, "magnetic_order": "antiferromagnetic"}, "notes_on_the_results": {"notes": ["Because of the f moments of U, none of the figures below is given as a value.", "They are fitted to E = −Σ J e·e over pairs of unit vectors, so a positive J favours parallel spins. There are 3 couplings, out to 8.8 Å, which take in those of longer bonds. The fit has no separate term for one bond within that reach, at 8.04 Å, so its coupling is either missing or taken in by others. The model lacks a coupling between spins two steps apart along a row of neighbours, at 8.0 Å, which no order in a merely doubled cell can show. The fit misses the energies by 0.01 meV per spin, where those energies span 5.7 meV per spin. The spins are U 1.0 μB, by the orders' net moments. Spin–orbit coupling is left out, and the functional describes the f moments of U badly, so what follows may be far from the truth.", "The chief couplings in meV, each with the first atom's number of such neighbours and how their spins lie: U–U −2.71 (2 at 4.02 Å, opposed), −0.08 (4 at 6.73 Å, half opposed), +0.05 (4 at 8.76 Å, half opposed).", "All of one atom's couplings add up to: U +5.42 meV. In such a sum each counts as positive where it favours this order. In the model, parallel spins lie 5.5 meV per spin above this order, with the structure held.", "This order isn't quite stable in the model, but cooling it in UppASD finds nothing that is lower by a thousandth of its energy.", "In a classical Monte Carlo (UppASD) it orders at 0.55 K, against 21 K in mean field. Its couplings of over a twentieth of the strongest join the spins only into chains. The Monte Carlo's figure then rests on what little holds the order together, and on the shape of the sample that was simulated, so it isn't given as a value. Whether and where the real crystal orders would also depend on quantum fluctuations and on the anisotropy, which is left out. The Curie–Weiss temperature is −21 K for these classical spins.", "Magnons, by UppASD's linear spin-wave theory without anisotropy: their band is 11 meV wide, and a softer mode lies below the long waves, so no speed is given for them.", "The remaining notes are on the crystal's structure and ground state.", "The ground state's band edges weren't searched for again with spin–orbit coupling, so its gap with that may be too wide."]}, "run_times": {"this_property": ["r²SCAN+rVV10 single point, 10 runs (spin-polarised): from 23 s to 41 s (both of those: 36 atoms, 24 k-points) on 16 vCPUs (Intel Xeon), summing to 5.4 min.", "UppASD, classical Heisenberg Monte Carlo temperature scan with the model's ground state and spin waves (4 spins and 20 couplings per cell, supercells of some thousands of spins): 24 s on 16 vCPUs (Intel Xeon).", "Together these used 93 vCPU-minutes."]}}